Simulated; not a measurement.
{"formula": "MgZrCoRh", "space_group": "F-43m", "property": "orbital make-up of the electronic states", "method": {"name": "r²SCAN, with Löwdin's projections of the states", "program": "our DFT code", "known_error": "In our tests on 61 crystals, our DFT code and VASP agreed within 0.05 eV on a centre and 1 point on a share nine times in ten, but another choice of orbitals often changes a share by 10 to 60% of itself, and typically moves a centre by 0.1 eV, or by 0.3 for an early metal's d and 0.7 for a metal's p."}, "notes": ["Our DFT code projects the states on free atoms' orbitals, made orthogonal by Löwdin's method, and our own script averages over energy, so counts and shares are approximate.", "A shell's centre is the mean energy of the middle 80% of its filled states, over all its element's atoms, and its marks are the means around their 10% and 90% points. Its count includes its share of the bonds, so a formally empty shell has one too.", "Energies are from the Fermi level, and states are counted down to −12 eV, or −17 for Zr 4d. A shell may have gaps between its marks, so its centre is a mean and needn't be a level. Weight in a distant band can pull a mark far out, and the centre too.", "Densities of states are of both spins, and are converged to about 5%, except beside narrow peaks and in dips. Those at the Fermi level are averaged over about 0.1 eV, so beside a steep edge they take in its tail.", "The rest of the states lies in shells that aren't named, such as most elements' outer s, or in no orbital, as between the atoms. Most metals' empty p shells aren't projected on, so their neighbours' counts and shares take in part of that weight.", "The remaining notes are on the crystal's structure and ground state.", "r²SCAN puts the magnetic metals Cr, Fe and Co too low in energy beside many of their compounds, so one that has been made can seem unstable, most of all where that element is among its competing phases.", "r²SCAN can give a metal moments that are too large, or that the real one lacks, and can choose the wrong order."], "caution": "The crystal's structure or ground state is in some doubt; see the notes after the results.", "values": {"filled_shells": {"Zr 4d": {"electrons_per_atom": 3.2, "centre_eV": -2.36, "lower_mark_eV": -4.3, "upper_mark_eV": -0.5}, "Co 3d": {"electrons_per_atom": 7.9, "centre_eV": -1.64, "lower_mark_eV": -3.1, "upper_mark_eV": -0.6}, "Rh 4d": {"electrons_per_atom": 8.5, "centre_eV": -2.71, "lower_mark_eV": -3.9, "upper_mark_eV": -1.3}}, "states_at_the_fermi_level_per_eV_per_atom": 0.39, "mean_states_per_eV_per_atom_in_ranges_from_the_fermi_level": {"−1.5 to 0 eV": 1.08, "−0.3 to 0 eV": 0.4, "0 to 0.3 eV": 0.37, "0 to 1.5 eV": 0.46}, "shares_at_the_fermi_level_percent": {"Zr 4d": 32, "Co 3d": 18, "Rh 4d": 16, "the rest": 34}, "states_at_the_fermi_level_per_eV_per_atom_of_its_element": {"Zr 4d": 0.5, "Co 3d": 0.28, "Rh 4d": 0.25}}, "structure": {"cell": {"a": 6.303}, "sites": [["Mg", "4a", 0, 0, 0], ["Zr", "4b", 0.5, 0.5, 0.5], ["Co", "4c", 0.25, 0.25, 0.25], ["Rh", "4d", 0.75, 0.75, 0.75]], "relaxed_in": "r²SCAN", "starting_structure": "a calculated one from the Alexandria database"}, "ground_state": {"method": "r²SCAN", "program": "our DFT code", "energy_above_hull_meV_per_atom": 62, "magnetic_order": "antiferromagnetic"}, "notes_on_the_results": {"notes": ["Within 1.5 eV of the Fermi level the density of states, per eV and atom and averaged over about 0.1 eV, is highest (1.98) at −1.05 eV. It stays above half of that from −1.33 to −0.78 eV. Within 1.5 eV of the Fermi level it is lowest (0.32) at +0.35 eV.", "The remaining notes are on the crystal's structure and ground state.", "In its magnetic order, a distortion strains the crystal by up to 0.6%, which is averaged out in the structure that is given."]}, "run_times": {"this_property": ["Our DFT code, r²SCAN single point with density of states, 2 runs (8 atoms, 384 k-points, 2,475-point k-mesh for the density of states, spin-polarised): 32 to 55 s each on 16 vCPUs (Intel Xeon)."]}}